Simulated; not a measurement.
{"property": "adsorption energy", "adsorbate": "CF2", "adsorbate_name": "difluorocarbene", "adsorbate_formula": "CF2", "surface": "bare TiN(100)", "series": ["Adsorption of CFx on bare TiN(100), changing the number of F", "Adsorption of CF2 on the bare (100) faces of cubic nitrides and carbides, changing the compound", "Adsorption of CF2 on the metals, nitrides and oxides that meet in selective deposition, changing the surface"], "definition": "The energy of the slab with one adsorbate, less those of the relaxed clean slab and the free adsorbate, so that a negative one means binding. It has no zero-point, thermal or spin–orbit term.", "method": "Plane-wave PAW DFT, with a dipole correction and Gaussian smearing of 0.2 eV, extrapolated to none. r²SCAN+rVV10 relaxed the slabs at a cutoff of 570 eV with a shifted 2×2 mesh, and their energies are single points with a Γ-centred 3×3 mesh. rev-vdW-DF2 and vdW-DF2 each relaxed the lowest structure and its references again, with no search of its own (so a looser form may be lower in it) and with the slab scaled to its own lattice, at 510 eV (570 for vdW-DF2). The free adsorbate is in a box, at Γ with 0.01 eV of smearing. The DFT code's cutoffs are the middle of a smooth edge, and its single points have its search for lower electronic states. The slab's runs have no spin.", "slab": "The slab was cut from the bulk crystal, with 4 atomic layers. The lowest 2 are held at the bulk's places. Its cell has 52 Ti and 52 N, and one adsorbate on one side, which is 0.86 per nm².", "search": "The learned potential PET-MAD with D3 and another learned potential proposed poses from 208 starts and 24 further moves. DFT took a few steps in 10 trials, and went on to relax 2. The search was for the whole molecule, and didn't look for its reactions, whose products may lie much lower. Starts were put in contact, so a barrier may lie between the gas and a structure here.", "known_errors": "Against 5 measured energies of small molecules on RuO₂, IrO₂ and TiN, r²SCAN+rVV10 failed our check. It missed them by 0.47 eV on average (41% of their mean), mostly binding too strongly. The other methods' errors in the energies were 31% in rev-vdW-DF2, 17% in vdW-DF2 and 36% in RPBE. None of those adsorbates had F. Against the RPA on its own structures, on Cu, Ru, Mo and TiN, r²SCAN+rVV10 bound molecules more strongly by 0.42 eV on average (44%, in 38 cases), and atoms and radicals by 0.45 eV (12%, in 17). rev-vdW-DF2 did so by 21% and 13%. In 70 random cases, two searches that were at least as thorough as this one differed by over 0.05 eV in five (by up to 1.2 eV, or about 50%), and in a sixth only one of them found a minimum with the molecule whole. So a lower structure is missed in a few per cent or more. In 25 cases, 1.3 to 2 times the area moved the energy by 0.02 eV on average (1%), and 0.19 at most. On ten metallic faces two more held layers moved CO's and O's energies by 0.06 eV on average (2%), and by 0.13 at most. ", "adsorption_energy_eV": {"r²SCAN+rVV10": -2.41, "rev-vdW-DF2": -2.17, "vdW-DF2": null}, "why_null": {"vdW-DF2": "It didn't keep this form in that functional. It is split into CF (bonded to the surface's N and Ti) and F (bonded to the surface's Ti). Within the adsorbate 1 C–F bond opened."}, "agreement": "The 2 functionals agree on the sign. They span 0.24 eV, or 10% of r²SCAN+rVV10's value.", "in_r²SCAN+rVV10": {"geometry": {"about": "A bond here is a distance within 0.4 Å of the sum of two covalent radii, or 0.3 Å with H.", "binding": "Its C is bonded to 1 N and 1 Ti of the surface; 2 of its F are each bonded to 1 Ti of the surface.", "bonds_to_the_surface": {"adsorbate C (which had bonds to 2 F) to surface Ti (which had 5 N among its neighbours)": {"ang": [2.12], "bond_index_ICOBI": [0.56]}, "adsorbate C (which had bonds to 2 F) to surface N (which had bonds to 5 Ti)": {"ang": [1.39], "bond_index_ICOBI": [1.17]}, "adsorbate F (which had bonds to 1 C) to surface Ti (which had 5 N among its neighbours)": {"ang": [2.41, 2.41], "bond_index_ICOBI": [0.12, 0.12]}}, "height_of_its_lowest_C_over_the_outermost_N_and_Ti_ang": 1.34, "its_most_changed_bonds_free_and_adsorbed_ang": {"C–F": [[1.305, 1.454], [1.305, 1.453]]}, "angles_free_and_adsorbed_deg": {"at its bonded C": [[104.5], [102.2]]}, "largest_move_in_the_slab_but_for_H_ang": {"Ti": 0.15}, "shortest_distance_to_its_periodic_images_ang": 8.56}, "parts_of_the_energy_eV": {"straining_the_slab": 0.5, "straining_the_adsorbate": 0.72, "joining_the_two_in_those_shapes": -3.63}, "rVV10's_term_within_the_whole_eV": -0.22, "bader_charges_e": {"net_on_the_adsorbate's_atoms": -0.35, "at_its_closest_bonds_before_and_after": {"adsorbate C (which had bonds to 2 F)": [1.37, 0.99], "surface N (which had bonds to 5 Ti)": [-1.78, -1.63], "adsorbate F (which had bonds to 1 C)": [-0.69, -0.67], "surface Ti (which had 5 N among its neighbours)": [1.84, 1.87]}}, "dipole_of_the_free_adsorbate_debye": 0.68, "work_function_clean_and_covered_eV": [2.78, 3.32], "d_band_centre_of_the_clean_site_from_the_fermi_level_eV": {"Ti": 0.83}, "vibrations": {"about": "Harmonic and unscaled. The slab is fixed but for atoms bonded to the adsorbate (unless 6.5 or more times as heavy as their partner), so some modes are partly the slab's. The zero-point change is with all of it fixed. The adsorbed list has only modes with over 12% of their kinetic energy on the adsorbate. Modes against the surface are rough, and those under 100 cm⁻¹ aren't listed.", "free_per_cm": [1214, 1086, 669], "adsorbed_per_cm": [1062, 907, 753, 672, 576, 444, 410, 369, 338, 278, 219, 197, 179, 133], "change_of_zero_point_energy_on_adsorption_eV": 0.07}, "other_relaxed_structures": [{"binding": "Its C is bonded to 1 Ti of the surface.", "closest_bonds": ["adsorbate C (which had bonds to 2 F) to surface Ti (which had 5 N among its neighbours), 2.08 Å"], "energy_from_the_same_zero_eV": -1.75}], "structure": {"about": "In Å, from the slab's nearest atom, with z along the outward normal.", "cell_ang": [[10.77, 0.0, 0.0], [0.0, 10.77, 0.0], [0.0, 0.0, 23.0]], "adsorbate": ["C 0.12 -0.63 1.23", "F -1.08 -0.36 1.99", "F 1.14 0.08 1.99"], "nearest_atoms_of_the_slab": ["N 0.00 0.00 0.00", "Ti 0.44 -2.24 -0.11", "Ti -2.18 -0.46 -0.15", "Ti 2.20 0.40 -0.15", "N -1.66 -2.54 -0.06", "N 2.51 -1.71 -0.06", "Ti -0.42 2.15 -0.19", "N 1.67 2.45 -0.04", "N -2.48 1.63 -0.05", "Ti 0.01 -0.05 -2.21", "N -4.14 -0.88 -0.01", "N 4.16 0.80 -0.02", "N 0.42 -2.12 -2.16", "N 0.85 -4.20 -0.03"]}}, "as_the_other_functionals_relaxed_it": {"rev-vdW-DF2": {"lattice_longer_by_percent": 0.1, "bond_from_its_C_to_Ti_ang": 2.12}}, "orbital_levels_from_the_vacuum_eV": {"about": "An empty level within 1.2 eV of the vacuum is left out.", "r²SCAN+rVV10": {"free_adsorbate": {"highest_filled": -7.59, "lowest_empty": -3.33}}}, "runs_below": "They are those on the slab with its adsorbate, and any that ran out of memory. The references' had like inputs, and are left out with their warnings. The first steps were stopped after six on purpose, which the DFT code can call a failure.", "run_times": ["relaxations with a learned potential, and not DFT (107 atoms): 21 s on one shared H100.", "search for poses with the learned potential PET-MAD-S 1.6.0 and D3 (107 atoms): 701 s on 16 vCPUs (AMD EPYC).", "r²SCAN+rVV10 first steps from several poses in the DFT code, 3 runs (107 atoms): 496 to 1,059 s each on 8 vCPUs (AMD EPYC).", "r²SCAN+rVV10 forces at displaced structures, for vibrations, in the DFT code (107 atoms): 3,339 s on 8 vCPUs (AMD EPYC).", "run in the DFT code that needed more memory: 563 s on 8 vCPUs (AMD EPYC).", "r²SCAN+rVV10 single point (107 atoms): 779 s on 16 vCPUs (Intel Xeon).", "r²SCAN+rVV10 single point (107 atoms): 566 s on 8 vCPUs (AMD EPYC).", "rev-vdW-DF2 relaxation (107 atoms): 95 s on 8 vCPUs (AMD EPYC).", "rev-vdW-DF2 single point (107 atoms): 182 s on 8 vCPUs (AMD EPYC).", "vdW-DF2 relaxation (107 atoms): 415 s on 8 vCPUs (AMD EPYC).", "vdW-DF2 single point (107 atoms): 194 s on 8 vCPUs (AMD EPYC)."]}